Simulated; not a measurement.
{"film": "amorphous Ta₂O₅", "guest": "Mg", "method": "Plane-wave PAW DFT in our DFT code, at Γ, in fixed periodic cells with one added atom of the guest. Many starts were proposed by a learned potential, and r²SCAN found every structure here, with a cutoff of 330 eV, coarse grids and a held total spin. Energies are single points at those structures, with a free spin and the program's search for lower electronic states, in r²SCAN, r²SCAN+rVV10 and PBEsol at 570 eV, and in HSE06 and DD-PBE0 at 510 eV. (The cutoffs are smooth, and the program's warnings quote their upper ends, 10% higher.) Another method may prefer another site, spin or path than r²SCAN's. DD-PBE0 is PBE0 with 1/ε∞ of exact exchange, here 0.23. A full shell with a wide gap was tested for a magnetic state only in r²SCAN. There is no spin–orbit coupling, and no thermal or zero-point term. A cell's highest filled and lowest empty Kohn–Sham levels are given where they lie at the guest, shifted for its images, which can put them outside the gap.", "cells": "The film is modelled by 6 periodic cells, with no surface, which were chosen from 8 for a low energy and a wide gap. First the learned potential PET-MAD-S 1.6 quenched them from the melt at a median rate of about 70 K/ps, with springs to keep hot anions from pairing. r²SCAN, in an earlier build of our DFT code, then aged each by keeping whichever of over 100 local disturbances lowered it, and r²SCAN+rVV10 relaxed it to zero stress. This record uses 3 of them.", "check_against_measurements": "We found no measured energy of solution or charge level to check these against. Ten ions' bonds in silica, two silicate glasses and As₂Se₃ were a mean of 3.7% from those in X-ray absorption, and mostly too long, which missed our mark of 3%. The measured ions have compensating charges nearby, which these lack, and six are in a glass of another composition.", "known_errors": "Cells scatter by a median 0.14 eV, and in 10 trials another seed's first search moved the stablest energy by a mean of 0.15 eV (each about 6% of a typical one), and at worst by 0.65 eV. In cells four times as large, 9 energies at charge +1 moved by a mean of 0.02 eV (about 1%), 16 at +2 by 0.10 eV (2%), and 10 at higher charges by 0.25 eV (5%), and at worst by 0.53 eV. About a tenth of charged sites have a potential that is centred away from the guest, and can be further off. VASP's r²SCAN, at the same structures, differed from 21 energies of solution by a mean of 0.04 eV (1.5%). A search twice as hard found a site over 0.1 eV lower for 16 of 81 charges, and ended that much higher for 3. Real films have rarer and deeper sites, and other defects, than a few small cells do, and their density may differ.", "film_alone": {"atoms_in_a_cell": {"O": 75, "Ta": 30}, "density_g_per_cm3": 7.82, "r²SCAN_permittivity_at_Γ_as_a_median_of_three_cells": {"static": 22.33, "optical": 4.35}, "gap_at_Γ_eV": {"r²SCAN": 3.74, "r²SCAN+rVV10": 3.73, "PBEsol": 3.27, "HSE06": 4.81, "DD-PBE0": 5.39}}, "definitions": "An energy of solution is that of moving one atom from its own crystal (hcp Mg, relaxed in each semilocal method on a dense mesh), or from the vacuum, to the lowest site found in a cell. Any electrons go to or from the middle of that method's gap. A real contact sets another Fermi level, and each eV higher adds the charge × 1 eV, so a negative energy needn't mean that the metal dissolves. A charge is the whole cell's, and needn't be the guest's oxidation state. Its images are corrected by Kumagai and Oba's scheme. Charges from 0 to +2 were tried. A learned potential relaxed over 100 starts in a cell, in its voids and its bonds, and at each charge r²SCAN relaxed the lowest few and some others. In cell 1 r²SCAN also started from low sites found there for Rh, Sn and Ag. In cell 2 r²SCAN also started from low sites found there for Rh, Au and Ge. In cell 3 r²SCAN also started from low sites found there for W, Ir and Ru. The guest replaces no atom, so a slow reaction with the film could end lower. A charge has values only if r²SCAN leaves no loose electron, hole or spin in the film in at least half of the cells, though the film's own bonds may take up or give a pair of electrons. A level under 0 or over the gap lies in a band. Two of the film's atoms count as bonded up to 0.33 Å over their covalent radii's sum, unless both are Si, Ge, B or P and they share two or more N, O or C neighbours. A bond is listed as broken or made only if their distance also changes by over 0.5 Å, and a metal's contacts with metals, Si or Ge aren't listed.", "stablest_charge_at_mid-gap": {"r²SCAN": "+2", "r²SCAN+rVV10": "+2", "PBEsol": "+2", "HSE06": "+2", "DD-PBE0": "+2"}, "its_mean_energy_of_solution_eV": {"from_its_crystal": {"r²SCAN": -4.67, "r²SCAN+rVV10": -4.79, "PBEsol": -4.3}, "from_the_free_atom": {"r²SCAN": -6.38, "r²SCAN+rVV10": -6.61, "PBEsol": -6.02, "HSE06": -6.42, "DD-PBE0": -6.38}}, "methods_agree_on": {"the_sign_from_its_crystal": true, "the_sign_from_the_free_atom": true}, "by_charge": {"+2": {"mean_from_its_crystal_eV": {"r²SCAN": -4.67, "r²SCAN+rVV10": -4.79, "PBEsol": -4.3}, "mean_from_the_free_atom_eV": {"r²SCAN": -6.38, "r²SCAN+rVV10": -6.61, "PBEsol": -6.02, "HSE06": -6.42, "DD-PBE0": -6.38}, "r²SCAN_lowest_sites": {"cell 1": {"from_its_crystal_eV": -4.7, "charge_correction_in_that_eV": 0.3, "film's_bonds_changed": "none", "neighbours_Å": "O 1.96, O 1.97, O 1.97, O 2.02, O 2.53", "guest's_Bader_charge_e": 1.77, "cell's_moment_μB": 0, "atoms_within_3.6_Å_of_the_guest_xyz": "O -0.39 -1.87 -0.43; O 1.85 0.59 0.33; O -1.50 1.01 0.80; O -0.49 1.20 -1.55; O 0.38 -0.04 2.50; Ta -1.40 0.46 2.63; Ta -1.68 2.55 -0.53; O 0.20 3.16 -0.04; O 1.96 0.33 -2.49; O -0.61 -0.91 -3.13; Ta -1.31 -2.22 -2.11; Ta 3.08 0.65 -1.12; Ta 2.39 0.36 2.33; O -2.44 -1.08 2.07; Ta 0.16 1.00 -3.33; O 2.63 -1.57 1.79"}, "cell 2": {"from_its_crystal_eV": -4.39, "charge_correction_in_that_eV": 0.26, "film's_bonds_changed": {"broken": {"Ta–O": 1}, "made": {"Ta–O": 2}}, "neighbours_Å": "O 2.04, O 2.04, O 2.06, O 2.11, O 2.18", "guest's_Bader_charge_e": 1.78, "cell's_moment_μB": 0, "atoms_within_3.6_Å_of_the_guest_xyz": "O 1.31 -0.22 1.55; O -1.47 0.49 -1.34; O -0.89 1.19 1.44; O -1.55 -1.26 0.67; O 0.62 1.82 -1.02; O 0.59 -2.78 0.09; Ta 0.53 1.43 2.71; Ta -2.38 -0.07 2.04; O 3.09 0.61 -0.34; O 1.75 2.30 1.31; Ta -1.16 2.55 -1.61; O -0.75 -0.57 3.29; Ta 2.44 2.37 -0.61; Ta -1.45 -3.16 0.23"}, "cell 3": {"from_its_crystal_eV": -4.93, "charge_correction_in_that_eV": 0.32, "film's_bonds_changed": "none", "neighbours_Å": "O 1.96, O 1.96, O 2.04, O 2.13, O 2.31, O 2.37", "guest's_Bader_charge_e": 1.78, "cell's_moment_μB": 0, "atoms_within_3.6_Å_of_the_guest_xyz": "O -0.17 0.97 1.70; O -0.53 -1.62 -0.97; O -1.00 0.97 -1.49; O 2.04 -0.56 0.27; O 1.39 1.70 -0.69; O -1.90 -0.98 1.02; O 1.31 -0.42 -2.50; Ta -1.46 -0.15 2.69; Ta 0.57 1.59 -2.57; O 0.09 -1.56 2.68; Ta 2.85 1.40 0.40; Ta 0.46 -2.23 -2.43; Ta -2.48 -2.25 -0.28; O 2.49 1.16 2.23"}}}}, "charges_with_no_value": {"0": "In r²SCAN an electron lies in the film, away from the guest, in most or all of the cells.", "+1": "In r²SCAN an electron lies in the film, away from the guest, in most or all of the cells."}, "run_times": ["the guest's starting places, by geometry alone, 3 runs: 11 s each on 4 vCPUs (Intel Xeon).", "relaxations with a learned potential, and not DFT, 18 runs (106 atoms): 5 to 19 s each on one shared H100.", "relaxations at each charge, in r²SCAN at the searches' cutoff, in our DFT code, 3 runs (106 atoms): 963 to 1,369 s each on 8 vCPUs (Intel Xeon).", "relaxations at each charge, in r²SCAN at the searches' cutoff, in our DFT code, 3 runs (106 atoms): 244 to 347 s each on 4 vCPUs (AMD EPYC 9755).", "single points in r²SCAN, then r²SCAN+rVV10, then PBEsol, with the search for lower states, in our DFT code, 6 runs (105 to 106 atoms): 105 to 232 s each on 8 vCPUs (AMD EPYC, Intel Xeon).", "single points in HSE06, then DD-PBE0, with the search for lower states, in our DFT code, 3 runs (105 atoms): 15 to 18 s each on one H200.", "relaxations of the film with the guest taken out, in r²SCAN at the searches' cutoff, in our DFT code, 3 runs (105 atoms): 242 to 589 s each on 4 vCPUs (Intel Xeon).", "single points in HSE06, then DD-PBE0, with the search for lower states, in our DFT code, 2 runs (106 atoms): 423 to 544 s each on 16 vCPUs (AMD EPYC, Intel Xeon).", "single points in HSE06, then DD-PBE0, with the search for lower states, in our DFT code (106 atoms): 19 s on one H100.", "the free atom in r²SCAN, in our DFT code (1 atoms): 39 s on 8 vCPUs (AMD EPYC).", "the free atom in r²SCAN+rVV10, in our DFT code (1 atoms): 51 s on 8 vCPUs (AMD EPYC).", "the free atom in PBEsol, in our DFT code (1 atoms): 7 s on 8 vCPUs (AMD EPYC).", "the free atom in HSE06, in our DFT code (1 atoms): 27 s on 8 vCPUs (AMD EPYC).", "the free atom in DD-PBE0, in our DFT code (1 atoms): 65 s on 8 vCPUs (AMD EPYC).", "the guest's own crystal, relaxed in r²SCAN, in our DFT code (2 atoms): 18 s on 8 vCPUs (AMD EPYC).", "the guest's own crystal, relaxed in r²SCAN+rVV10, in our DFT code (2 atoms): 13 s on 8 vCPUs (AMD EPYC).", "the guest's own crystal, relaxed in PBEsol, in our DFT code (2 atoms): 9 s on 8 vCPUs (AMD EPYC)."]}